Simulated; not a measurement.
{"formula": "CuP10", "space_group": "P-1", "property": "surface energy and band edges", "of": {"face": "(1 0 0)", "termination": "4 P, with 3 P at 0.76 Å beneath it as cut"}, "method": {"name": "r²SCAN+rVV10 on a slab, with HSE06 for the band edges that are marked so", "program": "dft", "known_error": "In our tests on ten faces, ionisation energies were on average 0.4 eV off in HSE06 and 0.8 in r²SCAN, and up to 1.1 and 1.7 too low (MgO), and seven faces' affinities 0.3 and 0.4 eV off on average, and up to 0.9 and 1.2; the surface energy is untested."}, "notes": ["Layers, chains or molecules can stay where the learned potential left them, with forces under the limit, so the outer atoms' moves are unsure.", "The cut breaks 3.2 Cu–P (2.25 to 2.27 Å) bonds per nm², for the two new faces together.", "The slab is bare and stoichiometric. A learned potential (PET-OMat) chose its cut and starting positions, from which r²SCAN+rVV10 relaxed it, with its middle held. A reconstruction may have been missed.", "The remaining notes are on the crystal's structure and ground state.", "The gap in r²SCAN+rVV10 is typically 20 to 30% too narrow, by our tests."], "values": {"surface_energy_J_per_m2": 0.36, "ionisation_energy_eV": 5.14, "electron_affinity_eV": 3.99, "ionisation_energy_hse06_eV": 5.4, "electron_affinity_hse06_eV": 3.73, "gap_at_face_eV": 1.14, "tensile_surface_stress_averaged_over_directions_N_per_m": -0.2, "outer_atoms_move_out_from_slab_middle_A": {"P": 0.04}}, "structure": {"cell": {"a": 7.114, "b": 11.495, "c": 11.83, "alpha": 68.08, "beta": 83.5, "gamma": 84.02}, "sites": [["Cu", "2i", 0.2294, 0.1176, 0.468], ["Cu", "2i", 0.2262, 0.823, 0.7524], ["P", "2i", 0.0542, 0.3203, 0.9201], ["P", "2i", 0.0547, 0.5482, 0.6916], ["P", "2i", 0.0619, 0.8305, 0.462], ["P", "2i", 0.0672, 0.1018, 0.2005], ["P", "2i", 0.1626, 0.8968, 0.2638], ["P", "2i", 0.1672, 0.6307, 0.5004], ["P", "2i", 0.1725, 0.1276, 0.0086], ["P", "2i", 0.1848, 0.355, 0.7338], ["P", "2i", 0.2258, 0.4393, 0.9776], ["P", "2i", 0.2491, 0.2044, 0.259], ["P", "2i", 0.2504, 0.9054, 0.5453], ["P", "2i", 0.239, 0.6117, 0.795], ["P", "2i", 0.4796, 0.4271, 0.2918], ["P", "2i", 0.4892, 0.6497, 0.0567], ["P", "2i", 0.4766, 0.9063, 0.2677], ["P", "2i", 0.4881, 0.1594, 0.5327], ["P", "2i", 0.4794, 0.6381, 0.5127], ["P", "2i", 0.4849, 0.1471, 0.0131], ["P", "2i", 0.4925, 0.8862, 0.7923], ["P", "2i", 0.5002, 0.6278, 0.2487]], "relaxed_in": "r²SCAN+rVV10", "starting_structure": "a calculated one from the Materials Project", "slab": {"atoms": 132, "thickness_A": 21.2, "surface_cell": {"a": 11.5, "b": 11.83, "gamma": 68.1}}}, "ground_state": {"method": "r²SCAN+rVV10", "program": "dft", "energy_above_hull_meV_per_atom": 0, "magnetic_order": "none"}, "run_times": {"this_property": ["The learned potential PET-OMat, first guess at the structure, which DFT may not use (44 atoms): 17 s on 4 vCPUs (AMD EPYC).", "The learned potential PET-OMat, screening and relaxations of candidate slabs, 4 runs: from 8 s (at most 128 atoms) to 12 min (at most 128 atoms, 12 faces) on 16 vCPUs (AMD EPYC), summing to 21 min.", "r²SCAN+rVV10 relaxation in a fixed cell, 6 runs (cell with vacuum): from 47 s (88 atoms, 4 k-points, 7 steps) to 2.2 min (176 atoms, 4 k-points, 6 steps) on 16 vCPUs (AMD EPYC), summing to 8.9 min.", "r²SCAN+rVV10 single point, 12 runs: from 12 s (44 atoms, 16 k-points) to 89 s (176 atoms, 4 k-points, cell with vacuum) on 16 vCPUs (AMD EPYC), summing to 6.9 min.", "r²SCAN+rVV10 single point with band energies, 5 runs: from 10 s (44 atoms, 12 k-points, bands at 1 k-point) to 4.4 min (176 atoms, 4 k-points, bands at 14 k-points, cell with vacuum) on 16 vCPUs (AMD EPYC), summing to 9.9 min.", "HSE06 single point with band energies (44 atoms, 8 k-points, bands at 5 k-points): 48 s on 32 vCPUs (AMD EPYC).", "HSE06 single point, 3 runs (cell with vacuum): from 97 s (88 atoms, 2 k-points) to 4.2 min (88 atoms, 4 k-points) on 16 vCPUs (AMD EPYC), summing to 8.0 min.", "Together these used 15 vCPU-hours.", "These runs were for 3 cuts of its faces together."]}}